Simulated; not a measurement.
{"formula": "Cr4(P4O13)(PO4)(P2O7)", "space_group": "P-1", "property": "relaxed structure and formation energy", "method": {"name": "r²SCAN+U (U = 1 eV on Cr)", "program": "dft", "known_error": "On oxides and halides with a U in our tests, it missed measured formation enthalpies by 0.03 eV per atom and volumes by 1% on average. Its competing phases and elements may have used any of our builds. Put on one zero, their energies agreed within 0.13 meV per atom in nine of ten, but about one magnetic run in fifty ended in another state."}, "notes": ["A learned potential took the relaxation's first steps, and DFT finished it. No distortion of lower symmetry was looked for, except any that an order of spins or orbitals brings, so the crystal may be unstable against one.", "The hull is built from a list of measured and predicted phases of these elements, in the same method. Most of those were relaxed by a learned potential and then loosely by DFT, which in a few left the potential's cell as it was.", "The energies of the metals with a U, and of O₂, F₂ and Cl₂, each have a shift that is fitted to measured formation enthalpies.", "The states at the Fermi level are averaged over about 0.1 eV.", "A label such as Cr1 counts that element's sites, in the structure's order.", "The formation energy is relative to Cr's fitted energy, black P (measured enthalpies usually start from red P or else from white P, which lies higher) and O₂'s fitted energy.", "Our list of phases has no other structure of this formula, so none was compared.", "The relaxed crystal is itself among the listed phases, one from the Materials Project.", "r²SCAN+U can choose the wrong magnetic order, or give one to a crystal that really has none."], "caution": "Some of these results are doubtful; see the notes after them.", "structure": {"cell": {"a": 9.982, "b": 10.107, "c": 10.54, "alpha": 108.56, "beta": 111.5, "gamma": 104.89}, "sites": [["Cr", "2i", -0.001, 0.3937, 0.2414], ["Cr", "2i", 0.0115, 0.165, 0.3873], ["Cr", "2i", 0.4866, 0.3311, 0.9146], ["Cr", "2i", 0.498, 0.1109, 0.4233], ["P", "2i", 0.2331, 0.6781, 0.6141], ["P", "2i", 0.2397, 0.4668, 0.7429], ["P", "2i", 0.2496, 0.0422, 0.5526], ["P", "2i", 0.2507, 0.108, 0.9756], ["P", "2i", 0.2695, 0.2751, 0.2703], ["P", "2i", 0.3024, 0.5601, 0.2408], ["P", "2i", 0.3106, 0.8742, 0.0649], ["O", "2i", 0.1101, 0.0001, 0.822], ["O", "2i", 0.1194, 0.7173, 0.6746], ["O", "2i", 0.1231, 0.4815, 0.1654], ["O", "2i", 0.1311, 0.5021, 0.8031], ["O", "2i", 0.1338, 0.7802, 0.958], ["O", "2i", 0.1302, 0.9056, 0.5454], ["O", "2i", 0.1331, 0.2796, 0.3036], ["O", "2i", 0.1397, 0.5619, 0.4486], ["O", "2i", 0.1493, 0.0705, 0.4229], ["O", "2i", 0.1608, 0.3252, 0.5936], ["O", "2i", 0.1848, 0.1558, 0.0939], ["O", "2i", 0.3189, 0.6067, 0.7145], ["O", "2i", 0.3386, 0.1776, 0.7099], ["O", "2i", 0.349, 0.9341, 0.2305], ["O", "2i", 0.3553, 0.0255, 0.0357], ["O", "2i", 0.3516, 0.2571, 0.9936], ["O", "2i", 0.3555, 0.5733, 0.1284], ["O", "2i", 0.3632, 0.4395, 0.2938], ["O", "2i", 0.3665, 0.8225, 0.6556], ["O", "2i", 0.3751, 0.7099, 0.3818], ["O", "2i", 0.3721, 0.0004, 0.5077], ["O", "2i", 0.3844, 0.4756, 0.8729], ["O", "2i", 0.3819, 0.2329, 0.3678], ["O", "2i", 0.413, 0.7982, 0.0296]], "relaxed_in": "r²SCAN+U (U = 1 eV on Cr)", "before_relaxation": {"source": "a calculated one from the Materials Project", "space_group": "P-1", "cell": {"a": 10.121, "b": 10.254, "c": 10.681, "alpha": 108.67, "beta": 111.52, "gamma": 104.84}, "sites": [["Cr", "2i", 0.0001, 0.3954, 0.2425], ["Cr", "2i", 0.0119, 0.1639, 0.3853], ["Cr", "2i", 0.4868, 0.3307, 0.9131], ["Cr", "2i", 0.4979, 0.1134, 0.4242], ["P", "2i", 0.2334, 0.6784, 0.6165], ["P", "2i", 0.2372, 0.4642, 0.742], ["P", "2i", 0.25, 0.0412, 0.5517], ["P", "2i", 0.2501, 0.1081, 0.976], ["P", "2i", 0.2724, 0.2792, 0.2733], ["P", "2i", 0.3007, 0.5596, 0.2389], ["P", "2i", 0.3064, 0.8744, 0.0664], ["O", "2i", 0.106, 0.0041, 0.8252], ["O", "2i", 0.1201, 0.719, 0.676], ["O", "2i", 0.1227, 0.4818, 0.1627], ["O", "2i", 0.126, 0.4943, 0.7995], ["O", "2i", 0.1317, 0.7768, 0.9604], ["O", "2i", 0.1323, 0.9062, 0.546], ["O", "2i", 0.1344, 0.2804, 0.3035], ["O", "2i", 0.1424, 0.563, 0.4518], ["O", "2i", 0.1507, 0.0668, 0.4202], ["O", "2i", 0.1635, 0.325, 0.5933], ["O", "2i", 0.1898, 0.1601, 0.0978], ["O", "2i", 0.316, 0.6071, 0.718], ["O", "2i", 0.3358, 0.1782, 0.7065], ["O", "2i", 0.341, 0.9393, 0.2303], ["O", "2i", 0.35, 0.0209, 0.0312], ["O", "2i", 0.3538, 0.2538, 0.9932], ["O", "2i", 0.3542, 0.5687, 0.1268], ["O", "2i", 0.3637, 0.4435, 0.2971], ["O", "2i", 0.3677, 0.8205, 0.6583], ["O", "2i", 0.3712, 0.7111, 0.3761], ["O", "2i", 0.3736, 0.0006, 0.51], ["O", "2i", 0.3821, 0.4748, 0.8725], ["O", "2i", 0.3867, 0.2421, 0.3741], ["O", "2i", 0.4123, 0.8016, 0.0376]]}}, "values": {"formation_energy_eV_per_atom": -2.401, "energy_above_hull_meV_per_atom": 13, "band_gap_eV": 0.0, "states_at_fermi_level_per_eV_per_atom": 0.17, "unenhanced_sommerfeld_coefficient_mJ_per_K2_per_mol_of_atoms": 0.39, "density_g_per_cm3": 3.16, "volume_Å3_per_atom": 12.14, "magnetic_order": "ferromagnetic", "kind_of_order_is_decided_in_this_method": false, "net_moment_μB_per_formula_unit": 11.0, "dimensions_of_bonding": 3, "is_polar": false, "nearest_neighbours_Å": {"P–O": 1.48, "Cr–O": 1.86}, "neighbours": {"Cr1, Cr2, Cr3 and Cr4": "6 O at 1.86 to 2.08 Å [CrO₆ octahedron, uneven bonds, angles 78 to 106°]", "P1, P2, P3, P4, P5, P6 and P7": "4 O at 1.48 to 1.65 Å", "O1, O3, O4, O5, O6, O8, O9, O10, O13, O14, O16, O17, O19, O20, O23 and O24": "1 P at 1.48 to 1.53 Å and 1 Cr at 1.86 to 1.98 Å (P–O–Cr 128 to 172°)", "O2, O7, O21 and O22": "1 P at 1.53 to 1.57 Å and 2 Cr at 2.01 to 2.08 Å", "O11, O12, O15 and O18": "2 P at 1.57 to 1.65 Å (128 to 133° apart)"}, "shortest_distances_of_other_pairs_Å": {"Cr–Cr": 3.15}, "lowest_mixture_of_other_formulas": [{"formula": "Cr2P4O13", "space_group": "P2_1/c", "share_of_atoms": 0.814, "formation_energy_eV_per_atom": -2.445, "structure_is_from": "the Materials Project"}, {"formula": "CrPO4", "space_group": "Imma", "share_of_atoms": 0.171, "formation_energy_eV_per_atom": -2.47, "structure_is_from": "the Materials Project"}, {"formula": "O2", "share_of_atoms": 0.014}], "energy_above_that_mixture_meV_per_atom": 13}, "notes_on_the_results": {"notes": ["Through its 6 O, each Cr shares an edge with 1 Cr, and corners with 6 P. Through its 4 O, each P shares corners with 2 to 5 Cr and 0 to 2 P (P–O–P 128 to 133°).", "The magnetic order is undecided, since the lowest states are too close to rank with confidence.", "Occupations of the d shells' natural orbitals, out of 1 for each spin, with U = 1 eV on Cr: Cr1, majority 0.98, 0.97, 0.87, 0.30, 0.29 and minority 0.24, 0.23, 0.10 × 2, 0.08; Cr2, majority 0.97 × 2, 0.83, 0.30, 0.28 and minority 0.24, 0.23, 0.11, 0.10, 0.09; Cr3, majority 0.97 × 2, 0.93, 0.28, 0.27 and minority 0.23, 0.21, 0.10, 0.09, 0.08; Cr4, majority 0.98, 0.97, 0.89, 0.29, 0.27 and minority 0.24, 0.21, 0.10 × 2, 0.08.", "The electrons with a U may settle in several states, and this is the lowest that a search found in this cell.", "Any gap is under 0.05 eV. Its Fermi level lies about 0.1 eV below a gap of about 2.4 eV, with 2 holes between them for every 70 atoms. A functional without exact exchange, or a high symmetry, can spread out a carrier that the real crystal traps.", "The crystal comes out as a metal with its U, which suits insulators: a U favours moments, and an order of charges or orbitals that would open a gap can be missed."]}, "run_times": {"relaxation_and_ground_state": ["The learned potential PET-OMat, first guess at the structure, which DFT may not use (70 atoms): 25 s on 4 vCPUs (AMD EPYC).", "r²SCAN+U single point, 14 runs (spin-polarised): from 4 s (70 atoms, 18 k-points) to 10 s (70 atoms, 128 k-points) on one H100 GPU, summing to 79 s.", "r²SCAN+U single point (70 atoms, 3×3×3 k-mesh, light settings): 2.5 min on 4 vCPUs (AMD EPYC 7R43).", "r²SCAN+U single point, 44 runs (spin-polarised): from 14 s (70 atoms, 8 k-points, light settings) to 7.2 min (140 atoms, 64 k-points) on 16 vCPUs, summing to 77 min.", "r²SCAN+U search for the lowest filling of the orbitals (70 atoms, 8 k-points, spin-polarised, light settings): 3.5 min on 4 vCPUs (AMD EPYC 9R45).", "r²SCAN+U search for the lowest filling of the orbitals (70 atoms, 8 k-points, spin-polarised, light settings): 32 s on 16 vCPUs (AMD EPYC).", "r²SCAN+U relaxation, 5 runs (spin-polarised): from 2.6 min (70 atoms, 48 k-points, 7 steps) to 6.0 min (140 atoms, 24 k-points, 7 steps) on 16 vCPUs (AMD EPYC), summing to 23 min.", "r²SCAN+U single point with band energies, 2 runs (70 atoms, 5×5×5 k-mesh, spin-polarised): 3.7 min (bands at 36 k-points) and 5.3 min (bands at 196 k-points) on 16 vCPUs (AMD EPYC).", "Together these used 30 vCPU-hours and 79 s of an H100."]}}